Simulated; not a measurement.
{"material": "amorphous Al₀.₇Ga₀.₃O₁.₀₉N₀.₂₇ on InAs", "family": "amorphous insulators on silicon, germanium and other cubic channels", "design": {"channel": "InAs", "host": "Al", "guest": "Ga", "share": 0.3, "nitrogen": 0.2}, "what": "one periodic stack of amorphous Al₀.₇Ga₀.₃O₁.₀₉N₀.₂₇ and InAs(001), with two interfaces", "formula": "Al56Ga24In48As40N24O96", "method": "A stack is periodic, with two abrupt interfaces on InAs(001), and has no native oxide, interlayer, hydrogen or fixed charge. Both of the channel's faces end in In. The insulator has just enough extra anions to take the electrons of the faces' cut bonds. The insulator was melted and quenched between the faces by the learned potential PET-MAD, with every mass set to 25 u, under restraints that keep the channel whole, its back bonds free of anions, the anions apart and the film unpolarised. Then r²SCAN relaxed it for up to about eight steps at one k-point, with the channel's inner planes held, and lined up the two sides by the potentials at their atoms. The insulator's edges are medians over 6 cells of the glass alone, which PET-MAD quenched and r²SCAN relaxed. They are from PBE0 with 1/ε∞ of exact exchange, in one snapshot of PET-MAD's zero-point and 300 K vibrations. The channel's edges are HSE06's at r²SCAN's lattice, with the valence edge raised as spin–orbit coupling raises r²SCAN's. The code is our DFT code, but for the channel's lattice and spin–orbit shift and the glass's ε∞, which are VASP's.", "check_against_measurements": {"summary": "This method failed its check, against internal photoemission from one group on 12 channels and photoemission from seven groups on silicon. Between channels, a change in the insulator's conduction edge over the channel's valence edge was 0.68 eV off (root mean square), where 0.5 was allowed and predicting no change gives 0.70. A change of insulator was 0.69 eV off for electrons, against 0.64, and 0.87 for holes, against 0.92. Without silica, both were about twice as far off as predicting no change. Against internal photoemission, the conduction edges of insulators other than silica lay 0.5 eV too low on silicon, on average, and 0.5 eV too high on germanium. Barriers for holes were 0.7 eV too high on average, and Al₂O₃'s and HfO₂'s on silicon 0.9 to 2.3 eV too high. Nine of the alloy channels weren't compared, SiGe among them. The channel's gap, which the barrier for electrons subtracts, is unchecked, as are the density, the permittivity and the bonds.", "properties": {}}, "caveats": ["The potential feels no long-range field, and it sets where the ions near the interface end up, and so the interface's dipole. Melting eight pairs again in r²SCAN moved their mean barriers by up to 0.7 eV, and the standard errors leave that out.", "A stack has a gap if r²SCAN gives it over 0.3 eV at its one k-point. The others are averaged in, and the mean is unsound if they are the majority.", "By our own rule, a cell is partly crystallised if its cations' strongest Bragg peak is over half a perfect crystal's. Glassy ones have 0.15 to 0.4 of it, and some lie between.", "The hybrid's gaps of these glasses can miss those of real films by about 2 eV either way. Silica's is 9.9 eV against a measured 8.9 (Afanas'ev and Stesmans, 2000)."], "against_photoemission": "This very pair wasn't compared. In the check's Al₂O₃ on InAs, the insulator's conduction edge over the channel's valence edge is 0.26 eV above one group's measured value, and the barrier for holes is 0.80 eV above what follows from that group's gap of the insulator. Nitrogen moves the valence edge, and this design may miss by another amount.", "this_stack": {"electron_barrier_ev": 2.688, "hole_barrier_ev": 2.005, "r2scan_gap_at_one_k_point_ev": 0.702}, "mean_of_all_stacks": {"electron_barrier_ev": 2.385, "hole_barrier_ev": 2.309, "percent_with_a_gap": 100.0}, "partly_crystallised": false, "strongest_bragg_peak_of_the_cations": 0.139, "mean_atom_of_the_channel_faces": {"bonds_to_insulator_anions": 2.375, "bonds_to_insulator_cations": 0.5, "bonds_along_the_face": 0.0, "share_with_under_four_bonds": 0.0}, "largest_force_left_ev_angstrom": 0.317, "quench_ps": 14.4, "structure_from_learned_potential": {"lattice_angstrom": [[12.219, 0.0, 0.0], [0.0, 12.219, 0.0], [0.0, 0.0, 33.612]], "sites_fractional": [["In", 0.0133, 0.0076, 0.4518], ["In", 0.2238, 0.2214, 0.4737], ["In", 0.0192, 0.5352, 0.4458], ["In", 0.2707, 0.7682, 0.4454], ["In", 0.5028, 0.9971, 0.4576], ["In", 0.7483, 0.2337, 0.4446], ["In", 0.517, 0.539, 0.4565], ["In", 0.7555, 0.7365, 0.4362], ["As", 0.1309, 0.3675, 0.4181], ["As", 0.3678, 0.13, 0.4171], ["As", 0.1365, 0.8901, 0.4038], ["As", 0.3765, 0.6208, 0.407], ["As", 0.6192, 0.381, 0.413], ["As", 0.8815, 0.1149, 0.4037], ["As", 0.6241, 0.8813, 0.4075], ["As", 0.8841, 0.6204, 0.3949], ["In", 0.0063, 0.2547, 0.3646], ["In", 0.2633, 0.0152, 0.3623], ["In", 0.0121, 0.7625, 0.3605], ["In", 0.2444, 0.4893, 0.3646], ["In", 0.4931, 0.2486, 0.367], ["In", 0.7488, 0.998, 0.3608], ["In", 0.5028, 0.7522, 0.3624], ["In", 0.7417, 0.4918, 0.3612], ["As", 0.125, 0.125, 0.3181], ["As", 0.375, 0.375, 0.3181], ["As", 0.125, 0.625, 0.3181], ["As", 0.375, 0.875, 0.3181], ["As", 0.625, 0.125, 0.3181], ["As", 0.875, 0.375, 0.3181], ["As", 0.625, 0.625, 0.3181], ["As", 0.875, 0.875, 0.3181], ["In", 0.0, 0.0, 0.2726], ["In", 0.25, 0.25, 0.2726], ["In", 0.0, 0.5, 0.2726], ["In", 0.25, 0.75, 0.2726], ["In", 0.5, 0.0, 0.2726], ["In", 0.75, 0.25, 0.2726], ["In", 0.5, 0.5, 0.2726], ["In", 0.75, 0.75, 0.2726], ["As", 0.125, 0.375, 0.2272], ["As", 0.375, 0.125, 0.2272], ["As", 0.125, 0.875, 0.2272], ["As", 0.375, 0.625, 0.2272], ["As", 0.625, 0.375, 0.2272], ["As", 0.875, 0.125, 0.2272], ["As", 0.625, 0.875, 0.2272], ["As", 0.875, 0.625, 0.2272], ["In", 0.0, 0.25, 0.1818], ["In", 0.25, 0.0, 0.1818], ["In", 0.0, 0.75, 0.1818], ["In", 0.25, 0.5, 0.1818], ["In", 0.5, 0.25, 0.1818], ["In", 0.75, 0.0, 0.1818], ["In", 0.5, 0.75, 0.1818], ["In", 0.75, 0.5, 0.1818], ["As", 0.125, 0.125, 0.1363], ["As", 0.375, 0.375, 0.1363], ["As", 0.125, 0.625, 0.1363], ["As", 0.375, 0.875, 0.1363], ["As", 0.625, 0.125, 0.1363], ["As", 0.875, 0.375, 0.1363], ["As", 0.625, 0.625, 0.1363], ["As", 0.875, 0.875, 0.1363], ["In", 0.9926, 0.013, 0.0904], ["In", 0.2429, 0.253, 0.0871], ["In", 0.0015, 0.5013, 0.088], ["In", 0.243, 0.7559, 0.0931], ["In", 0.4986, 0.9999, 0.0902], ["In", 0.7478, 0.2556, 0.0902], ["In", 0.5003, 0.4988, 0.0944], ["In", 0.7417, 0.7588, 0.0903], ["As", 0.1304, 0.388, 0.0344], ["As", 0.3658, 0.1143, 0.042], ["As", 0.133, 0.8937, 0.0472], ["As", 0.3651, 0.6191, 0.0537], ["As", 0.6377, 0.4015, 0.0493], ["As", 0.8747, 0.1388, 0.0416], ["As", 0.624, 0.8857, 0.0411], ["As", 0.866, 0.6326, 0.0444], ["In", 0.9845, 0.276, 0.9907], ["In", 0.2876, 0.9552, 0.991], ["In", 0.9765, 0.7919, 0.0106], ["In", 0.2786, 0.5145, 0.989], ["In", 0.5107, 0.2549, 0.0166], ["In", 0.7135, 0.0496, 0.9958], ["In", 0.5019, 0.725, 0.0085], ["In", 0.7556, 0.5416, 0.9847], ["O", 0.6459, 0.8093, 0.5339], ["Al", 0.6133, 0.1216, 0.8965], ["O", 0.6438, 0.6737, 0.973], ["O", 0.406, 0.599, 0.8622], ["N", 0.0307, 0.7265, 0.8824], ["Al", 0.8726, 0.4013, 0.5175], ["N", 0.7799, 0.7921, 0.9034], ["O", 0.6741, 0.1776, 0.5546], ["N", 0.0352, 0.353, 0.9248], ["Al", 0.3913, 0.7305, 0.9324], ["O", 0.2546, 0.7591, 0.914], ["O", 0.3403, 0.4766, 0.7692], ["Al", 0.1588, 0.8502, 0.6389], ["N", 0.6332, 0.8382, 0.8281], ["Ga", 0.577, 0.1423, 0.5956], ["Al", 0.0864, 0.2097, 0.7809], ["O", 0.7508, 0.6229, 0.5453], ["O", 0.7452, 0.4074, 0.679], ["Ga", 0.4191, 0.762, 0.625], ["O", 0.2098, 0.2733, 0.7973], ["O", 0.2744, 0.9955, 0.5338], ["Al", 0.6298, 0.6668, 0.5203], ["Al", 0.5064, 0.3307, 0.7243], ["Al", 0.5159, 0.8649, 0.8633], ["N", 0.4222, 0.8097, 0.5664], ["O", 0.0707, 0.8713, 0.7776], ["N", 0.903, 0.3275, 0.6247], ["O", 0.3227, 0.9892, 0.9237], ["Ga", 0.4915, 0.1894, 0.8128], ["Ga", 0.6955, 0.2514, 0.6749], ["O", 0.662, 0.2496, 0.6211], ["O", 0.8372, 0.3337, 0.9608], ["O", 0.5948, 0.4208, 0.8386], ["Ga", 0.1085, 0.4864, 0.6575], ["Al", 0.7798, 0.788, 0.8416], ["O", 0.8429, 0.7606, 0.4903], ["O", 0.6984, 0.6369, 0.7007], ["N", 0.1009, 0.4863, 0.6013], ["Al", 0.7862, 0.6743, 0.5933], ["O", 0.2454, 0.6724, 0.8009], ["Al", 0.5259, 0.0767, 0.728], ["O", 0.8971, 0.8712, 0.8273], ["O", 0.2752, 0.1635, 0.6795], ["Al", 0.5126, 0.5098, 0.8696], ["Al", 0.7689, 0.5438, 0.8799], ["Ga", 0.0052, 0.873, 0.8648], ["Al", 0.3368, 0.3412, 0.7893], ["N", 0.9207, 0.9582, 0.7358], ["Ga", 0.4635, 0.5644, 0.747], ["O", 0.0119, 0.8564, 0.6508], ["Al", 0.6684, 0.0777, 0.5171], ["Al", 0.0824, 0.4058, 0.822], ["Ga", 0.5015, 0.4779, 0.9536], ["N", 0.1486, 0.6391, 0.7284], ["Al", 0.8211, 0.6217, 0.788], ["O", 0.2643, 0.259, 0.9131], ["Al", 0.465, 0.8369, 0.7111], ["O", 0.1376, 0.9194, 0.9509], ["N", 0.0368, 0.9982, 0.5779], ["Al", 0.1676, 0.0591, 0.8423], ["O", 0.515, 0.7835, 0.9083], ["O", 0.1526, 0.2178, 0.5913], ["O", 0.6646, 0.0242, 0.7425], ["Al", 0.2545, 0.2532, 0.8561], ["Ga", 0.6043, 0.944, 0.7854], ["N", 0.8492, 0.5537, 0.9282], ["Ga", 0.2978, 0.2607, 0.5772], ["O", 0.0268, 0.6588, 0.5316], ["Al", 0.4006, 0.2966, 0.925], ["Al", 0.9744, 0.8618, 0.5981], ["Ga", 0.1202, 0.0076, 0.5308], ["O", 0.9897, 0.308, 0.7996], ["O", 0.0896, 0.1564, 0.7335], ["O", 0.326, 0.3779, 0.6107], ["O", 0.3963, 0.6826, 0.7193], ["O", 0.9942, 0.6763, 0.7927], ["N", 0.5222, 0.0134, 0.5233], ["Al", 0.6985, 0.3125, 0.8528], ["O", 0.2634, 0.5963, 0.5618], ["O", 0.8763, 0.7758, 0.5671], ["Ga", 0.648, 0.7171, 0.9208], ["N", 0.5829, 0.4549, 0.7418], ["Ga", 0.7997, 0.0397, 0.7185], ["Al", 0.9829, 0.6336, 0.8431], ["O", 0.2763, 0.7742, 0.6532], ["O", 0.9159, 0.2957, 0.7214], ["O", 0.392, 0.8289, 0.842], ["O", 0.4654, 0.4123, 0.9042], ["N", 0.7934, 0.9924, 0.5227], ["O", 0.8875, 0.9293, 0.9719], ["Ga", 0.3985, 0.1041, 0.5354], ["Al", 0.8635, 0.4596, 0.6496], ["O", 0.5644, 0.8251, 0.7504], ["Ga", 0.8847, 0.0388, 0.5643], ["Al", 0.9828, 0.5953, 0.7269], ["O", 0.1887, 0.3875, 0.8587], ["Ga", 0.6555, 0.7435, 0.67], ["O", 0.4455, 0.2698, 0.7665], ["O", 0.9405, 0.9724, 0.9004], ["O", 0.2095, 0.9867, 0.6346], ["O", 0.6435, 0.1204, 0.4682], ["O", 0.4953, 0.6087, 0.5213], ["O", 0.8713, 0.2851, 0.4844], ["Al", 0.1282, 0.6887, 0.9234], ["Al", 0.6985, 0.2936, 0.9523], ["O", 0.0527, 0.8935, 0.4998], ["Al", 0.3757, 0.6945, 0.8256], ["O", 0.7843, 0.7639, 0.7806], ["O", 0.7078, 0.0256, 0.9245], ["O", 0.2366, 0.768, 0.5107], ["O", 0.9772, 0.5177, 0.6811], ["N", 0.4246, 0.9833, 0.706], ["Al", 0.615, 0.7268, 0.7862], ["Al", 0.883, 0.6465, 0.5202], ["O", 0.6909, 0.2476, 0.9025], ["O", 0.6423, 0.4295, 0.9574], ["O", 0.0592, 0.1423, 0.9543], ["O", 0.0271, 0.5026, 0.8583], ["O", 0.6772, 0.5933, 0.791], ["O", 0.5006, 0.0608, 0.783], ["Al", 0.2995, 0.3809, 0.6649], ["O", 0.1047, 0.6796, 0.4564], ["O", 0.147, 0.9331, 0.8654], ["N", 0.6293, 0.1884, 0.9799], ["Ga", 0.1329, 0.7424, 0.7703], ["Ga", 0.1117, 0.6238, 0.5762], ["O", 0.7547, 0.3494, 0.7969], ["O", 0.6308, 0.5856, 0.8895], ["O", 0.9381, 0.7367, 0.7244], ["Ga", 0.2662, 0.6578, 0.6909], ["Al", 0.1154, 0.2285, 0.9168], ["N", 0.8319, 0.6362, 0.8437], ["O", 0.6977, 0.768, 0.6149], ["Ga", 0.031, 0.3501, 0.5907], ["O", 0.1041, 0.7724, 0.595], ["Al", 0.721, 0.9121, 0.6267], ["Ga", 0.906, 0.696, 0.9198], ["O", 0.6186, 0.1869, 0.8414], ["N", 0.4169, 0.6017, 0.9605], ["O", 0.0074, 0.3515, 0.535], ["Al", 0.0958, 0.7547, 0.5009], ["Al", 0.7763, 0.2722, 0.5826], ["O", 0.8042, 0.4022, 0.8751], ["O", 0.8477, 0.9503, 0.6078], ["O", 0.1796, 0.9583, 0.7133], ["Al", 0.8817, 0.3635, 0.7652], ["O", 0.1092, 0.4778, 0.7801], ["Al", 0.6495, 0.4516, 0.7914], ["O", 0.4272, 0.1538, 0.5885], ["O", 0.0212, 0.7138, 0.9587], ["O", 0.4232, 0.6126, 0.6057], ["Al", 0.2874, 0.0214, 0.6866], ["O", 0.6115, 0.9806, 0.6], ["Al", 0.8945, 0.4057, 0.9191], ["O", 0.1731, 0.5532, 0.9305], ["Al", 0.2187, 0.556, 0.7688], ["Al", 0.2217, 0.8993, 0.9087], ["Al", 0.3355, 0.8669, 0.5239], ["O", 0.8369, 0.5766, 0.6226], ["O", 0.7603, 0.8739, 0.6767], ["N", 0.5189, 0.801, 0.6626], ["Ga", 0.9175, 0.2282, 0.6713], ["N", 0.076, 0.1265, 0.4949], ["O", 0.3064, 0.1021, 0.8506], ["Ga", 0.0121, 0.0003, 0.9493], ["O", 0.0452, 0.1479, 0.6567], ["O", 0.8923, 0.1871, 0.5602], ["O", 0.5727, 0.2109, 0.7065], ["O", 0.4115, 0.3814, 0.6933], ["Al", 0.1186, 0.4546, 0.8985], ["O", 0.1605, 0.3469, 0.6778], ["N", 0.8579, 0.5147, 0.7509], ["Al", 0.0779, 0.0005, 0.7471], ["O", 0.3882, 0.2931, 0.8366], ["O", 0.4714, 0.1766, 0.911], ["O", 0.896, 0.5242, 0.4923], ["O", 0.4832, 0.6575, 0.7909], ["Al", 0.8129, 0.9301, 0.9231], ["O", 0.4091, 0.3576, 0.9742], ["O", 0.385, 0.8209, 0.9756], ["Al", 0.79, 0.8483, 0.528], ["Al", 0.3008, 0.5239, 0.6071], ["Al", 0.1136, 0.0883, 0.6154], ["Al", 0.7198, 0.507, 0.7171], ["Al", 0.3962, 0.0667, 0.8905], ["Al", 0.9704, 0.2195, 0.5162], ["Al", 0.9217, 0.8301, 0.773], ["N", 0.2569, 0.5335, 0.6595], ["Al", 0.1445, 0.2064, 0.6893], ["O", 0.5216, 0.0063, 0.8758], ["Ga", 0.9125, 0.855, 0.692], ["O", 0.1202, 0.1765, 0.8679], ["O", 0.6497, 0.6383, 0.4697], ["O", 0.3936, 0.8658, 0.475], ["N", 0.3288, 0.2375, 0.5225], ["O", 0.0972, 0.0715, 0.7979], ["Al", 0.3971, 0.6582, 0.5559], ["O", 0.7766, 0.3888, 0.5534], ["N", 0.7943, 0.1362, 0.6769], ["Al", 0.5481, 0.8983, 0.5591]]}, "structure_after_r2scan": {"lattice_angstrom": [[12.219, 0.0, 0.0], [0.0, 12.219, 0.0], [0.0, 0.0, 33.612]], "sites_fractional": [["In", 0.0163, 0.9901, 0.4601], ["In", 0.2304, 0.2066, 0.477], ["In", 0.031, 0.532, 0.4495], ["In", 0.2764, 0.7623, 0.441], ["In", 0.5104, 0.9887, 0.458], ["In", 0.7555, 0.2235, 0.4451], ["In", 0.5171, 0.5339, 0.4583], ["In", 0.7607, 0.7268, 0.4396], ["As", 0.1363, 0.3611, 0.4201], ["As", 0.3731, 0.1236, 0.4178], ["As", 0.1334, 0.8868, 0.4051], ["As", 0.386, 0.6138, 0.4049], ["As", 0.6245, 0.3758, 0.4153], ["As", 0.8926, 0.1047, 0.4063], ["As", 0.6324, 0.8736, 0.4087], ["As", 0.8923, 0.614, 0.398], ["In", 0.0069, 0.2534, 0.3661], ["In", 0.2611, 0.0133, 0.3634], ["In", 0.0094, 0.7604, 0.3611], ["In", 0.2433, 0.4874, 0.3653], ["In", 0.4951, 0.2486, 0.368], ["In", 0.7516, 0.9994, 0.3621], ["In", 0.5058, 0.7534, 0.3624], ["In", 0.7432, 0.492, 0.3629], ["As", 0.125, 0.125, 0.3181], ["As", 0.375, 0.375, 0.3181], ["As", 0.125, 0.625, 0.3181], ["As", 0.375, 0.875, 0.3181], ["As", 0.625, 0.125, 0.3181], ["As", 0.875, 0.375, 0.3181], ["As", 0.625, 0.625, 0.3181], ["As", 0.875, 0.875, 0.3181], ["In", 0.0, 0.0, 0.2726], ["In", 0.25, 0.25, 0.2726], ["In", 0.0, 0.5, 0.2726], ["In", 0.25, 0.75, 0.2726], ["In", 0.5, 0.0, 0.2726], ["In", 0.75, 0.25, 0.2726], ["In", 0.5, 0.5, 0.2726], ["In", 0.75, 0.75, 0.2726], ["As", 0.125, 0.375, 0.2272], ["As", 0.375, 0.125, 0.2272], ["As", 0.125, 0.875, 0.2272], ["As", 0.375, 0.625, 0.2272], ["As", 0.625, 0.375, 0.2272], ["As", 0.875, 0.125, 0.2272], ["As", 0.625, 0.875, 0.2272], ["As", 0.875, 0.625, 0.2272], ["In", 0.0, 0.25, 0.1818], ["In", 0.25, 0.0, 0.1818], ["In", 0.0, 0.75, 0.1818], ["In", 0.25, 0.5, 0.1818], ["In", 0.5, 0.25, 0.1818], ["In", 0.75, 0.0, 0.1818], ["In", 0.5, 0.75, 0.1818], ["In", 0.75, 0.5, 0.1818], ["As", 0.125, 0.125, 0.1363], ["As", 0.375, 0.375, 0.1363], ["As", 0.125, 0.625, 0.1363], ["As", 0.375, 0.875, 0.1363], ["As", 0.625, 0.125, 0.1363], ["As", 0.875, 0.375, 0.1363], ["As", 0.625, 0.625, 0.1363], ["As", 0.875, 0.875, 0.1363], ["In", 0.9913, 0.0131, 0.0898], ["In", 0.2396, 0.2545, 0.0867], ["In", 0.9982, 0.5044, 0.0873], ["In", 0.2416, 0.7566, 0.0928], ["In", 0.4955, 0.0011, 0.0896], ["In", 0.7469, 0.2557, 0.09], ["In", 0.4969, 0.503, 0.0945], ["In", 0.7407, 0.7586, 0.0899], ["As", 0.1201, 0.3837, 0.034], ["As", 0.3553, 0.1103, 0.0426], ["As", 0.1249, 0.8876, 0.0462], ["As", 0.3506, 0.6091, 0.0538], ["As", 0.6322, 0.4005, 0.0496], ["As", 0.8635, 0.1297, 0.0416], ["As", 0.6138, 0.8768, 0.0413], ["As", 0.8592, 0.6294, 0.0437], ["In", 0.969, 0.2679, 0.9915], ["In", 0.2745, 0.9487, 0.9906], ["In", 0.9679, 0.7877, 0.0077], ["In", 0.2658, 0.5018, 0.9871], ["In", 0.5007, 0.2523, 0.0188], ["In", 0.6987, 0.0374, 0.9957], ["In", 0.487, 0.715, 0.0093], ["In", 0.7402, 0.5293, 0.9861], ["O", 0.6543, 0.7927, 0.5364], ["Al", 0.5926, 0.1074, 0.8968], ["O", 0.6279, 0.6618, 0.9746], ["O", 0.3846, 0.5838, 0.8604], ["N", 0.0138, 0.7128, 0.881], ["Al", 0.8825, 0.3866, 0.5173], ["N", 0.7621, 0.7787, 0.9047], ["O", 0.6867, 0.1627, 0.5565], ["N", 0.0193, 0.3471, 0.9236], ["Al", 0.3737, 0.7226, 0.9337], ["O", 0.2366, 0.7502, 0.9158], ["O", 0.3161, 0.4685, 0.7682], ["Al", 0.16, 0.8148, 0.6384], ["N", 0.6167, 0.8226, 0.8295], ["Ga", 0.5868, 0.1219, 0.5965], ["Al", 0.0531, 0.1989, 0.7749], ["O", 0.7511, 0.5997, 0.5473], ["O", 0.7325, 0.3781, 0.6871], ["Ga", 0.4284, 0.7458, 0.6227], ["O", 0.1724, 0.2818, 0.7864], ["O", 0.2887, 0.9801, 0.5356], ["Al", 0.6301, 0.6513, 0.523], ["Al", 0.4906, 0.309, 0.7242], ["Al", 0.5003, 0.8516, 0.8642], ["N", 0.4318, 0.7967, 0.5666], ["O", 0.0552, 0.844, 0.7826], ["N", 0.8855, 0.306, 0.6329], ["O", 0.3031, 0.9778, 0.925], ["Ga", 0.4687, 0.1747, 0.8112], ["Ga", 0.6875, 0.2243, 0.6783], ["O", 0.6607, 0.231, 0.6238], ["O", 0.822, 0.3209, 0.9614], ["O", 0.5739, 0.4035, 0.841], ["Ga", 0.095, 0.4688, 0.6595], ["Al", 0.7612, 0.7712, 0.8425], ["O", 0.8499, 0.7468, 0.4931], ["O", 0.6734, 0.6148, 0.7063], ["N", 0.047, 0.4903, 0.607], ["Al", 0.7856, 0.6423, 0.5968], ["O", 0.2375, 0.6778, 0.7967], ["Al", 0.5143, 0.0531, 0.7286], ["O", 0.8785, 0.8497, 0.8265], ["O", 0.2671, 0.1289, 0.6859], ["Al", 0.4902, 0.4957, 0.8695], ["Al", 0.7452, 0.5281, 0.8821], ["Ga", 0.9897, 0.8585, 0.8621], ["Al", 0.3098, 0.3289, 0.7855], ["N", 0.9127, 0.928, 0.7363], ["Ga", 0.4505, 0.5464, 0.7491], ["O", 0.0126, 0.8164, 0.6515], ["Al", 0.6829, 0.0634, 0.5181], ["Al", 0.0753, 0.3935, 0.8142], ["Ga", 0.4878, 0.4703, 0.9524], ["N", 0.1543, 0.6472, 0.7239], ["Al", 0.8017, 0.5988, 0.7911], ["O", 0.2463, 0.2529, 0.9154], ["Al", 0.4647, 0.8109, 0.7099], ["O", 0.1166, 0.9114, 0.9513], ["N", 0.0423, 0.9696, 0.5816], ["Al", 0.1466, 0.052, 0.8428], ["O", 0.498, 0.7721, 0.9098], ["O", 0.1883, 0.1473, 0.5899], ["O", 0.6529, 0.0022, 0.7431], ["Al", 0.2409, 0.2428, 0.8603], ["Ga", 0.5905, 0.9241, 0.7858], ["N", 0.8304, 0.5409, 0.9297], ["Ga", 0.3078, 0.2299, 0.579], ["O", 0.0381, 0.6386, 0.5306], ["Al", 0.3839, 0.2852, 0.9281], ["Al", 0.9777, 0.8333, 0.599], ["Ga", 0.1366, 0.9997, 0.5378], ["O", 0.9692, 0.2983, 0.8014], ["O", 0.0797, 0.1209, 0.7322], ["O", 0.3193, 0.3548, 0.6103], ["O", 0.4006, 0.6609, 0.7157], ["O", 0.9535, 0.6469, 0.7912], ["N", 0.5351, 0.9972, 0.5233], ["Al", 0.6772, 0.2952, 0.8545], ["O", 0.2561, 0.5603, 0.5638], ["O", 0.8826, 0.7422, 0.5691], ["Ga", 0.6304, 0.7043, 0.9219], ["N", 0.563, 0.432, 0.7451], ["Ga", 0.7857, 0.9989, 0.7165], ["Al", 0.9628, 0.6182, 0.8425], ["O", 0.2838, 0.7486, 0.6497], ["O", 0.912, 0.2568, 0.7296], ["O", 0.3768, 0.8171, 0.8433], ["O", 0.4438, 0.3993, 0.9049], ["N", 0.8085, 0.9761, 0.5238], ["O", 0.871, 0.9218, 0.9715], ["Ga", 0.4106, 0.0872, 0.5355], ["Al", 0.8516, 0.4363, 0.6602], ["O", 0.5574, 0.8048, 0.7508], ["Ga", 0.8953, 0.019, 0.5678], ["Al", 0.9717, 0.5657, 0.7383], ["O", 0.1755, 0.3742, 0.8546], ["Ga", 0.6543, 0.7174, 0.6709], ["O", 0.4184, 0.2514, 0.7645], ["O", 0.9214, 0.9576, 0.8987], ["O", 0.1987, 0.952, 0.6461], ["O", 0.654, 0.1094, 0.4698], ["O", 0.491, 0.5991, 0.5202], ["O", 0.8733, 0.2647, 0.4892], ["Al", 0.1121, 0.6741, 0.9214], ["Al", 0.6833, 0.2809, 0.9529], ["O", 0.0895, 0.8754, 0.504], ["Al", 0.3616, 0.6847, 0.8248], ["O", 0.7623, 0.7399, 0.7816], ["O", 0.6889, 0.0133, 0.9254], ["O", 0.2679, 0.7322, 0.519], ["O", 0.9709, 0.4869, 0.6905], ["N", 0.4164, 0.9534, 0.7087], ["Al", 0.605, 0.7078, 0.7866], ["Al", 0.8901, 0.634, 0.5236], ["O", 0.6727, 0.2303, 0.9039], ["O", 0.6253, 0.416, 0.958], ["O", 0.0376, 0.1344, 0.9539], ["O", 0.018, 0.49, 0.853], ["O", 0.6577, 0.5708, 0.7955], ["O", 0.4881, 0.0444, 0.7834], ["Al", 0.2884, 0.3625, 0.6639], ["O", 0.1301, 0.6692, 0.4599], ["O", 0.1285, 0.9253, 0.866], ["N", 0.6176, 0.1796, 0.9834], ["Ga", 0.1653, 0.7758, 0.7553], ["Ga", 0.1111, 0.5997, 0.5781], ["O", 0.731, 0.3223, 0.8005], ["O", 0.6072, 0.5699, 0.8922], ["O", 0.9235, 0.7048, 0.725], ["Ga", 0.2707, 0.634, 0.6876], ["Al", 0.0954, 0.2214, 0.9175], ["N", 0.8115, 0.6207, 0.8475], ["O", 0.7059, 0.7446, 0.6175], ["Ga", 0.9695, 0.3699, 0.5912], ["O", 0.1105, 0.7505, 0.5934], ["Al", 0.723, 0.8891, 0.6286], ["Ga", 0.8883, 0.6819, 0.9184], ["O", 0.59, 0.1738, 0.8435], ["N", 0.4008, 0.592, 0.9603], ["O", 0.0145, 0.3391, 0.5375], ["Al", 0.1239, 0.735, 0.5065], ["Al", 0.7815, 0.2517, 0.5891], ["O", 0.7822, 0.3877, 0.8772], ["O", 0.85, 0.92, 0.6075], ["O", 0.1815, 0.9169, 0.7287], ["Al", 0.8563, 0.3387, 0.7688], ["O", 0.0815, 0.4855, 0.7729], ["Al", 0.6309, 0.43, 0.7941], ["O", 0.4395, 0.1333, 0.5889], ["O", 0.0067, 0.7003, 0.9574], ["O", 0.4243, 0.599, 0.6014], ["Al", 0.2785, 0.9881, 0.6935], ["O", 0.62, 0.9628, 0.6006], ["Al", 0.8772, 0.3942, 0.9196], ["O", 0.1589, 0.5395, 0.9267], ["Al", 0.2012, 0.5629, 0.7666], ["Al", 0.2007, 0.8891, 0.9095], ["Al", 0.3484, 0.8536, 0.5241], ["O", 0.8114, 0.5474, 0.6318], ["O", 0.7601, 0.8562, 0.6792], ["N", 0.5252, 0.787, 0.6611], ["Ga", 0.9114, 0.1979, 0.6758], ["N", 0.0826, 0.1117, 0.5005], ["O", 0.2875, 0.0914, 0.8521], ["Ga", 0.9927, 0.9926, 0.9469], ["O", 0.042, 0.1296, 0.656], ["O", 0.9014, 0.1685, 0.5664], ["O", 0.5604, 0.1883, 0.7085], ["O", 0.4024, 0.3611, 0.6911], ["Al", 0.1028, 0.4429, 0.8938], ["O", 0.1539, 0.3236, 0.6783], ["N", 0.8312, 0.4861, 0.7547], ["Al", 0.0569, 0.9775, 0.7533], ["O", 0.3607, 0.2784, 0.8329], ["O", 0.4511, 0.1632, 0.9137], ["O", 0.9004, 0.512, 0.4939], ["O", 0.4691, 0.6449, 0.791], ["Al", 0.7946, 0.9178, 0.9226], ["O", 0.3948, 0.3503, 0.9762], ["O", 0.3703, 0.8118, 0.9771], ["Al", 0.7966, 0.8315, 0.5313], ["Al", 0.3166, 0.5028, 0.6072], ["Al", 0.1187, 0.0552, 0.62], ["Al", 0.699, 0.4843, 0.7215], ["Al", 0.3782, 0.0534, 0.8916], ["Al", 0.9773, 0.2042, 0.5222], ["Al", 0.9108, 0.7939, 0.7735], ["N", 0.2472, 0.5112, 0.656], ["Al", 0.1399, 0.1828, 0.6902], ["O", 0.503, 0.9923, 0.8779], ["Ga", 0.9139, 0.8235, 0.6931], ["O", 0.1058, 0.169, 0.8692], ["O", 0.6529, 0.6291, 0.4719], ["O", 0.391, 0.8593, 0.4735], ["N", 0.3423, 0.2217, 0.5233], ["O", 0.0699, 0.0644, 0.7996], ["Al", 0.3775, 0.6488, 0.5513], ["O", 0.8139, 0.3747, 0.5621], ["N", 0.7863, 0.108, 0.6783], ["Al", 0.5559, 0.883, 0.5601]]}, "definitions": "The barrier for holes is the channel's valence edge less the insulator's, and that for electrons is the insulator's conduction edge less the channel's. By our own rule, the glass's valence edge passes over one filled level for every 20 anions, which in oxides usually puts it 0.2 to 0.7 eV under the highest, and with nitrogen can put it further. Its conduction edge passes over up to as many empty levels that are spread over fewer than ten atoms.", "run_times": ["r²SCAN and HSE06 on the channel's crystal in our DFT code (8 atoms): 52 s on 16 vCPUs (AMD EPYC).", "melt, quench and vibrations of the glass with PET-MAD, 6 runs (125 atoms): 2,751 to 3,594 s each on 4 vCPUs (AMD EPYC).", "r²SCAN relaxation of the glass in our DFT code, 6 runs (125 atoms): 115 to 671 s each on 16 vCPUs (AMD EPYC, Intel Xeon).", "levels of the glass in our DFT code, once with HSE06 and twice with dielectric-dependent PBE0, 6 runs (125 atoms): 242 to 431 s each on 16 vCPUs (AMD EPYC, Intel Xeon).", "melt and quench of the insulator on the channel with PET-MAD, 10 runs (288 atoms): 669 to 1,565 s each on 16 vCPUs (AMD EPYC, Intel Xeon).", "r²SCAN relaxation of the stack in our DFT code, 10 runs (288 atoms): 308 to 745 s each on 16 vCPUs (AMD EPYC, Intel Xeon)."]}